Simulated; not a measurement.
{"formula": "CaBPO5", "space_group": "P3_121", "property": "piezoelectric response", "method": {"name": "r²SCAN, from the Berry phases and stresses of strained cells, the Born charges and the vibrations at Γ, at 0 K", "program": "dft", "known_error": "In our tests of r²SCAN on three crystals like wurtzite, d₃₃ was 2 to 20% from the measured one, and a soft crystal's coefficients, or those whose electrons' and atoms' parts largely cancel, can be much further off."}, "notes": ["The remaining notes are on the crystal's structure and ground state.", "The gap in r²SCAN is typically 20 to 30% too narrow, by our tests."], "structure": {"cell": {"a": 6.623, "c": 6.723}, "sites": [["Ca", "3a", 0.3982, 0, "1/3"], ["B", "3a", 0.8977, 0, "1/3"], ["P", "3b", 0.4186, 0, "5/6"], ["O", "3b", 0.9521, 0, "5/6"], ["O", "6c", 0.1369, 0.6033, 0.3193], ["O", "6c", 0.158, 0.3503, 0.0402]], "relaxed_in": "r²SCAN", "starting_structure": "a calculated one from the Materials Project"}, "values": {"largest_longitudinal_e_C_per_m2": null, "largest_longitudinal_d_pC_per_N": null, "largest_shear_d_pC_per_N": null, "size_of_hydrostatic_d_pC_per_N": null, "largest_longitudinal_g_mV_m_per_N": null, "largest_thickness_coupling_k2_percent": null, "largest_shear_thickness_coupling_k2_percent": null, "largest_clamped_film_e31f_C_per_m2": null, "largest_harvesting_figure_GPa": null, "e_C_per_m2": null, "d_pC_per_N": null}, "ground_state": {"method": "r²SCAN", "program": "dft", "energy_above_hull_meV_per_atom": 0, "magnetic_order": "none"}, "notes_on_the_results": {"notes": ["No reliable coefficients were found. A vibration at Γ is imaginary, at 117i cm⁻¹, so in r²SCAN the crystal would distort, unless zero-point motion or heat holds it. The response to a strain is given only at a minimum. That vibration's kinetic energy is 94% O. Moving the atoms along the vibration at 117i cm⁻¹ would lower the space group to P3_1."]}, "run_times": {"this_property": ["r²SCAN DFPT Γ-point phonons, permittivity and Born charges with their ground state (24 atoms, 48 k-points): 3.9 min on 16 vCPUs (AMD EPYC)."]}}